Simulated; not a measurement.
{"title": "HF breaking the Si–Si dimer bond of (*Si)₂(*SiH)SiF, with H₂O as the proton's relay, on Si(100)-(2×1), with one H on each dimer atom (strained by -2%)", "sort": "cleavage of a dimer bond", "process": "chemical etching, by neutral molecules or atoms in a vacuum, with no ions, light or solvent", "equation": "(*Si)₂(*SiH)SiF + HF(g) + H₂O(g) → (*Si)₂SiF₂ + *SiH₂ + H₂O(g)", "notation": "A star marks an atom that is bound to the rest of the solid, a dot a dangling bond, and (g) one molecule or atom in the gas.", "surface": "Si(100)-(2×1), with one H on each dimer atom. The slab was compressed by 2% along both directions of its plane, and its held atoms kept their heights. On the reacting Si atom, F took the place of H.", "molecules": ["HF, hydrogen fluoride", "H₂O, water"], "series": [{"series": "A molecule breaks one of a surface atom's bonds (the etchant: HF; the surface: Si(100)-(2×1), with one H on each dimer atom; the site: 1; the bond: to *SiH (a dimer bond); the atom's end groups: F; the atom's bonds to the solid: 3; the strain, in %: -2)", "what_changes": "the proton's relay", "here": "H₂O"}, {"series": "A molecule breaks one of a surface atom's bonds (the etchant: HF; the proton's relay: H₂O; the surface: Si(100)-(2×1), with one H on each dimer atom; the site: 1; the atom's end groups: F; the atom's bonds to the solid: 3; the strain, in %: -2; the kind of bond: one to the solid)", "what_changes": "the bond", "here": "to *SiH (a dimer bond)"}, {"series": "A molecule breaks one of a surface atom's bonds (the etchant: HF; the proton's relay: H₂O; the surface: Si(100)-(2×1), with one H on each dimer atom; the site: 1; the bond: to *SiH (a dimer bond); the atom's end groups: F; the atom's bonds to the solid: 3)", "what_changes": "the strain, in %", "here": "-2"}], "method": {"slab": "The slab was cut from the bulk crystal, with 7 atomic layers and an H-capped back. The lowest 2 layers and their H are held. For this record DFT relaxed all but the 32 held atoms of the slab's 80 (Si₅₆H₂₃F), in a periodic cell of 10.65 by 10.65 Å at 90° (1.14 nm²) that is 27.5 Å high. The cell's sides and the held atoms' places were set beforehand, with our DFT code, another plane-wave PAW code.", "dft": "Plane-wave PAW DFT in VASP 6.6.1, with a cutoff of 500 eV, a 2×2 mesh of k-points shifted from Γ by 0.5 and 0.5 of a step, Gaussian smearing of 0.01 eV and a dipole correction. Each gas is one molecule in a box, at the same cutoff. The PAW datasets are VASP's F_GW_new, H_GW, O_GW_new and Si, whose projectors are applied in real space on slabs. Structures were converged on r²SCAN+rVV10's own forces, to 0.03 eV/Å unless a doubt says otherwise, by our optimiser, in which a learned potential only chooses the next point. Each energy is then a single point from a fresh start, with its total moment held at a whole number. Where a closed shell on a slab had orbitals that polarise easily, or a narrow gap, a start with opposed moments was tried too, and a triplet if that won, if the gap was narrow or, in r²SCAN+rVV10, if one atom had filled and empty levels close together. A molecule with a small gap was tried at other total moments. Other methods began from r²SCAN+rVV10's moments, and on a slab kept an open shell's total. The lowest state is given, and that search can miss a lower one. The values in HSE06-D3(BJ), rev-vdW-DF2 and RPBE are such single points on r²SCAN+rVV10's structures, and not those methods' own minima or saddles. RPBE has no dispersion term, so can put a state that dispersion binds, as it does a large adsorbed molecule, far too high. Short launches in RPBE start each run, seed its spins, and print the charges of r²SCAN+rVV10's orbitals, which they then hold still. Their energies and forces, of which VASP can warn, aren't used. HSE06's exact exchange is on VASP's coarser grid (PRECFOCK = Fast), which by an estimate puts about 1% of such cases off by 0.02 to 0.05 eV, or over 10% of a small value.", "search": "Paths were searched with the potential PET-MAD (PET-MAD-S 1.6, learned from r²SCAN without spin), with D3(BJ) added. From 1 choice of reacting atoms it relaxed 179 poses with the bonds half made, tried to climb from 27 of them to saddles, and drove the bonds from 16 other starts, and found 8 paths, repeats included. 5 of the lowest paths were then tried in DFT. The record gives one that runs downhill from the gas if there is one, and otherwise the lowest, preferring those without side reactions. Each saddle has a negative curvature in DFT, and was followed down on both sides. A lower path, or another reaction altogether, may exist. Any barrier between the gas and the path's start wasn't searched for in DFT. Beside those counts, a second search from 40 new starts, with another learned potential, offered DFT two further paths. The path that is given came from it. The lowest product was also sought by a second search, from new starts.", "clusters": "A value “on a cluster” is the slab's in HSE06-D3(BJ), plus the named method's less HSE06-D3(BJ)'s on H16F2OSi9, which is cut from each structure around the reacting atoms, with H on its 12 cut bonds. A gas is its own cluster. Those runs are PySCF's, all-electron and scalar-relativistic (X2C), with density fitting and no counterpoise correction. The functionals are in x2c-TZVPPall with added diffuse functions, and the VV10 and rVV10 terms are evaluated on densities that were converged without them. Whatever the cluster leaves out, such as most of a molecule's binding by dispersion, stays the hybrid's. As a test of the cut, the change from r²SCAN+rVV10 to HSE06-D3(BJ) in the barrier differs by 0.01 eV between cluster and slab, or 1% of that value. In six steps of deposition, ωB97M-V's values on a cluster lay a mean 0.07 eV (6%) from its values on the whole slab in our DFT code, mostly binding more, and 0.19 eV (25%) for one adsorption.", "zero_point_terms": "They are harmonic, from the vibrations of 13 atoms at and around the reacting bonds, with all the others held. DFT's are from central differences of 0.03 Å, which soften the turning of an X–H, so that a free H₂'s or HF's reads up to about 200i cm⁻¹. "}, "known_errors": ["Where 17 saddles from the same search were set against experiments, mostly for small molecules on silicon and metals, r²SCAN+rVV10's energy from the gas was off by 0.38 eV on average (70% of their mean size), and too low in 16. Against seven measured activation energies of eliminations from silanes, halodisilanes and germanes in the gas, r²SCAN+rVV10 with zero-point terms was off by 0.18 eV on average (8%), and missed our mark on the changes between like reactions (0.28 eV off, or about 100% of their mean size). On those molecules ωB97M-V (7%) and CCSD(T) (5%) met our marks. The highest step of one atom's removal didn't predict the measured activation energies of eight whole etches of Si and SiO₂, and missed our mark. Three of those, all by halogens or their atoms, had a stage for which no path to a stable product was found, and the other five were off by 0.8 eV on average (about 80%). These checks, and any counts of repeated searches, are from calculations in our DFT code, another code. The quickest 26 of 28 steps that were searched afresh in both codes had the same sort of outcome, though in one a search found only a part of the path. Their r²SCAN+rVV10 barriers and other energies differed by a mean 0.018 eV (under 2%), and by at most 0.05 eV but for two reaction energies (0.13 and 0.28 eV), whose searches probably found different products. The other 2 weren't compared.", "In a random 44 steps with a whole barrier, a harder search from another seed moved that by a mean 0.04 eV (3%), and lowered no highest saddle by over 0.05 eV, but in two it found only a barrier 0.3 or 0.5 eV (5 or 48%) higher. Of eight with a partial or stray path, it lowered one by 1.05 eV (75% of those barriers' mean). Of 11 with no barrier, it gave a saddle in one. ", "Energies are electronic ones, extrapolated to no smearing, with no zero-point, thermal or entropy terms and no spin–orbit coupling. They hold for this slab and coverage, and the slab's size wasn't varied for this case."], "doubts": ["This is the flat monohydride, whereas a wafer that was last cleaned in HF is rougher and richer in H."], "reacting_bonds": {"mechanism_searched": "The reacting Si atom gains F, and the Si atom from which it parts gains H. The proton goes by way of H₂O, which takes it and gives up one of its own.", "site_and_mechanism": "by a relay", "bonds_to_form": ["Si49–F81", "O83–H82", "Si52–H84"], "bonds_to_break": ["F81–H82", "O83–H84", "Si49–Si52"]}, "outcome": "One saddle was found on the path.", "values": [{"quantity": "barrier", "definition": "The energy of the saddle less that of the adsorbed complex. The path itself starts 0.12 eV above the latter, and no barrier between those two was calculated.", "eV": {"r²SCAN+rVV10": 1.06, "HSE06-D3(BJ)": 1.13, "rev-vdW-DF2": 1.08, "RPBE": 1.5, "ωB97M-V on a cluster": 1.14}, "agreement": "The slab's 3 methods with dispersion span 0.07 eV, or 7% of r²SCAN+rVV10's value.", "zero_point_term_to_add_eV": {"r²SCAN+rVV10": -0.04}}, {"quantity": "saddle's energy from the gas", "definition": "The energy of the saddle less that of the reactants apart. It's negative where the saddle lies below the gas's level.", "eV": {"r²SCAN+rVV10": 0.21, "HSE06-D3(BJ)": 0.4, "rev-vdW-DF2": 0.32, "RPBE": 1.19, "ωB97M-V on a cluster": 0.42}, "agreement": "The slab's 3 methods with dispersion agree on the sign, and span 0.19 eV, or 90% of r²SCAN+rVV10's value. RPBE, without dispersion, has the same sign as r²SCAN+rVV10.", "zero_point_term_to_add_eV": {"r²SCAN+rVV10": 0.12}}, {"quantity": "reverse barrier", "definition": "The energy of the saddle less that of the path's end.", "eV": {"r²SCAN+rVV10": 1.96, "HSE06-D3(BJ)": 1.91, "rev-vdW-DF2": 1.86, "RPBE": 2.02, "ωB97M-V on a cluster": 2.15}, "agreement": "The slab's 3 methods with dispersion span 0.10 eV, or 5% of r²SCAN+rVV10's value.", "zero_point_term_to_add_eV": {"r²SCAN+rVV10": 0.04}}, {"quantity": "adsorption energy", "definition": "The energy of the adsorbed complex less that of the reactants apart. It's negative where the gas binds, before it reacts. Only places near the reacting sites were searched.", "eV": {"r²SCAN+rVV10": -0.84, "HSE06-D3(BJ)": -0.73, "rev-vdW-DF2": -0.76, "RPBE": -0.3, "ωB97M-V on a cluster": -0.73}, "agreement": "The slab's 3 methods with dispersion agree on the sign, and span 0.11 eV, or 13% of r²SCAN+rVV10's value. RPBE, without dispersion, has the same sign as r²SCAN+rVV10.", "zero_point_term_to_add_eV": {"r²SCAN+rVV10": 0.16}}, {"quantity": "reaction energy", "definition": "The energy of the products apart less that of the reactants apart. It's negative where the step releases energy. The surface after was relaxed from this path's end, and may not be in its lowest form.", "eV": {"r²SCAN+rVV10": -1.51, "HSE06-D3(BJ)": -1.31, "rev-vdW-DF2": -1.34, "RPBE": -0.89, "ωB97M-V on a cluster": -1.53}, "agreement": "The slab's 3 methods with dispersion agree on the sign, and span 0.20 eV, or 13% of r²SCAN+rVV10's value. RPBE, without dispersion, has the same sign as r²SCAN+rVV10.", "zero_point_term_to_add_eV": {"r²SCAN+rVV10": 0.04}}, {"quantity": "reaction energy before anything leaves", "definition": "The energy of the path's end less that of the reactants apart.", "eV": {"r²SCAN+rVV10": -1.74, "HSE06-D3(BJ)": -1.51, "rev-vdW-DF2": -1.54, "RPBE": -0.83, "ωB97M-V on a cluster": -1.73}, "agreement": "The slab's 3 methods with dispersion agree on the sign, and span 0.23 eV, or 13% of r²SCAN+rVV10's value. RPBE, without dispersion, has the same sign as r²SCAN+rVV10.", "zero_point_term_to_add_eV": {"r²SCAN+rVV10": 0.08}}, {"quantity": "desorption energy of what leaves", "definition": "The energy of the products apart less that of the path's end. It includes the surface's relaxation afterwards, and no barrier to it was searched for.", "eV": {"r²SCAN+rVV10": 0.23, "HSE06-D3(BJ)": 0.2, "rev-vdW-DF2": 0.2, "RPBE": -0.06, "ωB97M-V on a cluster": 0.2}, "agreement": "The slab's 3 methods with dispersion agree on the sign, and span 0.03 eV, or 13% of r²SCAN+rVV10's value. RPBE, without dispersion, has the opposite sign to r²SCAN+rVV10.", "zero_point_term_to_add_eV": {"r²SCAN+rVV10": -0.05}}], "rate_constants": {"about": "log₁₀ of rates in s⁻¹ over one saddle at one site, by harmonic transition-state theory. Each takes its method's energies, and r²SCAN+rVV10's quantum vibrations of the atoms that the zero-point terms cover, with those under 50 cm⁻¹ raised to that. The spread is that of the methods with dispersion. It isn't the whole error, since tunnelling, other paths, anharmonic motion and the other atoms' entropy are left out. None is given where a barrier is too low for the theory, or from a molecule that the method binds by under 3kT. They haven't been checked against measurements, and aren't rates of growth or etching.", "tables": [{"of": "From the adsorbed complex over the saddle. The molecule can desorb instead, so this doesn't rank gases by how readily they react.", "rates": [{"celsius": 25, "log10_per_second": {"r²SCAN+rVV10": -5.8, "HSE06-D3(BJ)": -7.1, "rev-vdW-DF2": -6.2, "RPBE": -13.2, "ωB97M-V on a cluster": -7.3}, "spread_in_decades": 1.5}, {"celsius": 250, "log10_per_second": {"r²SCAN+rVV10": 1.4, "HSE06-D3(BJ)": 0.7, "rev-vdW-DF2": 1.1, "RPBE": -2.8, "ωB97M-V on a cluster": 0.5}, "spread_in_decades": 0.9}, {"celsius": 600, "log10_per_second": {"r²SCAN+rVV10": 5.1, "HSE06-D3(BJ)": 4.7, "rev-vdW-DF2": 5.0, "RPBE": null, "ωB97M-V on a cluster": 4.6}, "spread_in_decades": 0.5}]}, {"of": "Backwards from the path's end over the saddle. The molecule can desorb instead, so this doesn't rank gases by how readily they react.", "rates": [{"celsius": 25, "log10_per_second": {"r²SCAN+rVV10": -22.7, "HSE06-D3(BJ)": -21.9, "rev-vdW-DF2": -21.1, "RPBE": null, "ωB97M-V on a cluster": -25.9}, "spread_in_decades": 4.8}, {"celsius": 250, "log10_per_second": {"r²SCAN+rVV10": -8.5, "HSE06-D3(BJ)": -8.1, "rev-vdW-DF2": -7.6, "RPBE": null, "ωB97M-V on a cluster": -10.3}, "spread_in_decades": 2.7}]}]}, "notes": ["A separate search over sites and conformers found no product of this equation alone that lies more than 0.05 eV below this path's."], "states": {"about": "All of these are r²SCAN+rVV10's, unless a key names another method. An atom's number is its place in the cell, and a bonded neighbour is any atom within about 1.3 times the sum of the covalent radii, which at a saddle can be a mere contact. Energies count from the surface before the step, with any arriving gas far away. An imaginary wavenumber is from DFT's curvature along a direction that the optimiser's model gave, so its size is roughly a lower limit. Stiff vibrations are the harmonic ones above 1300 cm⁻¹, of the atoms around the reacting bonds alone. A slab's gap and edges are those of the whole thin slab at its k-points, surface states and underside included, so they aren't the material's own. Those points omit Γ, so they can overstate even the slab's gap, and serve only to compare states. Where a molecule has no bound empty level, its LUMO is a state of its box. The dipole is the whole cell's, and is positive where its positive end is on top. Bader's charges are left out where their basins were doubtful, and on a slab with covalent bonds between like atoms, where their signs can mislead. Hirshfeld's are on another scale, and are usually several times smaller. ", "in_order": [{"state": "the surface before the step", "is": "a minimum", "lengths_Å": {"Si49–Si52": 2.4}, "stiff_vibrations_per_cm": [2164], "bonded_neighbours_Å": {"Si49": "F80 1.62, Si41 2.33, Si48 2.33, Si52 2.40", "Si52": "H75 1.49, Si43 2.33, Si44 2.33, Si49 2.40"}, "hirshfeld_charges_e": {"Si49": 0.18, "Si52": 0.07}, "gap_eV": {"r²SCAN+rVV10": 1.61, "HSE06-D3(BJ)": 2.07}, "band_edges_from_the_vacuum_eV": {"r²SCAN+rVV10": {"highest_filled": -5.24, "lowest_empty": -3.62}, "HSE06-D3(BJ)": {"highest_filled": -5.5, "lowest_empty": -3.44}}, "dipole_e_Å": -0.08}, {"state": "the first arriving gas", "is": "a molecule of HF", "lengths_Å": {"F81–H82": 0.92}, "stiff_vibrations_per_cm": [4055], "bonded_neighbours_Å": {"F81": "H82 0.92", "H82": "F81 0.92"}, "hirshfeld_charges_e": {"F81": -0.22, "H82": 0.22}, "homo_lumo_gap_eV": {"r²SCAN+rVV10": 9.72, "HSE06-D3(BJ)": 10.73}}, {"state": "the second arriving gas", "is": "a molecule of H₂O", "lengths_Å": {"O83–H84": 0.96}, "stiff_vibrations_per_cm": [1629, 3778, 3882], "bonded_neighbours_Å": {"O83": "H84 0.96, H85 0.96", "H84": "O83 0.96"}, "hirshfeld_charges_e": {"O83": -0.31, "H84": 0.15}, "homo_lumo_gap_eV": {"r²SCAN+rVV10": 7.19, "HSE06-D3(BJ)": 7.95}}, {"state": "the adsorbed complex", "is": "a minimum off the path, the lowest that was found with the gas whole, which may lie at another site", "energy_eV": -0.84, "lengths_Å": {"O83–H82": 1.57, "F81–H82": 0.97, "O83–H84": 0.97, "H84–F80": 1.9, "F81–Si53": 3.12}, "stiff_vibrations_per_cm": [1632, 2165, 3137, 3683, 3834], "bonded_neighbours_Å": {"Si53": "H76 1.49, Si45 2.33, Si44 2.34, Si50 2.40", "F80": "Si49 1.64", "F81": "H82 0.97", "H82": "F81 0.97", "O83": "H85 0.96, H84 0.97", "H84": "O83 0.97"}, "hirshfeld_charges_e": {"Si53": 0.08, "F80": -0.17, "F81": -0.21, "H82": 0.12, "O83": -0.22, "H84": 0.15}, "gap_eV": {"r²SCAN+rVV10": 1.61, "HSE06-D3(BJ)": 2.06}, "dipole_e_Å": 0.04}, {"state": "the path's start", "is": "a minimum", "energy_eV": -0.72, "lengths_Å": {"Si49–F81": 3.27, "O83–H82": 1.6, "Si52–H84": 3.56, "F81–H82": 0.96, "O83–H84": 0.96, "Si49–Si52": 2.4}}, {"state": "the saddle", "is": "a saddle", "energy_eV": 0.21, "lengths_Å": {"Si49–F81": 1.67, "O83–H82": 1.01, "Si52–H84": 2.08, "F81–H82": 1.53, "O83–H84": 1.05, "Si49–Si52": 3.25}, "angles_deg": {"H82–F81–Si49": 128, "Si52–Si49–F81": 77, "F81–H82–O83": 156, "H84–O83–H82": 98, "O83–H84–Si52": 152, "Si49–Si52–H84": 80}, "imaginary_wavenumber_per_cm": 392, "stiff_vibrations_per_cm": [1574, 1605, 1933, 2301, 3002, 3382], "bonded_neighbours_Å": {"Si49": "F80 1.64, F81 1.67, Si41 2.32, Si48 2.33", "Si52": "H75 1.54, Si43 2.30, Si44 2.31", "F81": "Si49 1.67", "H82": "O83 1.01", "O83": "H85 0.99, H82 1.01, H84 1.05", "H84": "O83 1.05"}, "hirshfeld_charges_e": {"Si49": 0.26, "Si52": -0.07, "F81": -0.16, "H82": 0.16, "O83": -0.08, "H84": 0.12}, "gap_eV": {"r²SCAN+rVV10": 1.62, "HSE06-D3(BJ)": 2.08}, "dipole_e_Å": 0.36}, {"state": "the path's end", "is": "a minimum", "energy_eV": -1.74, "lengths_Å": {"Si49–F81": 1.61, "O83–H82": 0.96, "Si52–H84": 1.48, "F81–H82": 1.95, "O83–H84": 2.67, "Si49–Si52": 4.14}, "stiff_vibrations_per_cm": [1626, 2180, 2268, 3741, 3851], "bonded_neighbours_Å": {"Si49": "F80 1.61, F81 1.61, Si48 2.32, Si41 2.32", "Si52": "H84 1.48, H75 1.49, Si43 2.33, Si44 2.33", "F81": "Si49 1.61", "H82": "O83 0.96", "O83": "H85 0.96, H82 0.96", "H84": "Si52 1.48"}, "hirshfeld_charges_e": {"Si49": 0.32, "Si52": 0.13, "F81": -0.16, "H82": 0.12, "O83": -0.28, "H84": -0.07}, "gap_eV": {"r²SCAN+rVV10": 1.63, "HSE06-D3(BJ)": 2.08}, "dipole_e_Å": 0.04}, {"state": "the surface after the step", "is": "a minimum", "lengths_Å": {"Si49–F81": 1.6, "Si52–H84": 1.48, "Si49–Si52": 4.12}, "stiff_vibrations_per_cm": [2179, 2245], "bonded_neighbours_Å": {"Si49": "F81 1.60, F80 1.61, Si48 2.32, Si41 2.32", "Si52": "H84 1.48, H75 1.49, Si43 2.33, Si44 2.33", "F81": "Si49 1.60", "H84": "Si52 1.48"}, "hirshfeld_charges_e": {"Si49": 0.32, "Si52": 0.12, "F81": -0.18, "H84": -0.07}, "gap_eV": {"r²SCAN+rVV10": 1.63, "HSE06-D3(BJ)": 2.09}, "band_edges_from_the_vacuum_eV": {"r²SCAN+rVV10": {"highest_filled": -5.26, "lowest_empty": -3.63}, "HSE06-D3(BJ)": {"highest_filled": -5.53, "lowest_empty": -3.44}}, "dipole_e_Å": -0.1}, {"state": "the leaving gas", "is": "a molecule of H₂O", "lengths_Å": {"O83–H82": 0.96}, "stiff_vibrations_per_cm": [1633, 3777, 3881], "bonded_neighbours_Å": {"H82": "O83 0.96", "O83": "H82 0.96, H85 0.96"}, "hirshfeld_charges_e": {"H82": 0.15, "O83": -0.31}, "homo_lumo_gap_eV": {"r²SCAN+rVV10": 7.2, "HSE06-D3(BJ)": 7.95}}]}, "structures": {"about": "Positions in Å of the reacting groups and the atoms that hold them, with the vacuum along +z. The minima and saddles are r²SCAN+rVV10's. The slab is periodic in its plane, so two bonded atoms may be printed a cell apart.", "the path's start": "Si41 4.07 6.60 13.83; Si43 3.93 1.39 13.77; Si44 6.60 4.05 13.84; Si48 1.40 3.93 13.78; Si49 3.14 4.83 15.04; Si52 4.83 3.12 15.05; H75 5.18 2.62 16.41; F80 2.63 5.23 16.51; F81 5.45 5.19 17.33; H82 6.09 4.56 17.69; O83 7.17 3.51 18.20; H84 6.95 2.63 17.86; H85 8.03 3.72 17.83", "the saddle": "Si41 4.08 6.62 13.77; Si43 3.95 1.37 13.81; Si44 6.58 4.00 13.78; Si48 1.39 3.90 13.84; Si49 2.66 5.38 15.12; Si52 4.92 3.05 15.06; H75 5.74 2.33 16.15; F80 1.50 6.47 15.49; F81 3.07 5.21 16.73; H82 4.47 5.14 17.34; O83 5.35 4.70 17.58; H84 5.29 3.88 16.93; H85 6.09 5.24 17.22", "the path's end": "Si41 4.08 6.65 13.82; Si43 3.96 1.36 13.80; Si44 6.64 4.04 13.84; Si48 1.33 3.92 13.77; Si49 2.55 5.40 15.06; Si52 5.49 2.48 15.15; H75 6.50 1.47 15.56; F80 1.55 6.44 15.77; F81 3.19 4.67 16.35; H82 4.72 5.04 17.50; O83 5.65 5.21 17.70; H84 4.89 3.01 16.40; H85 5.64 5.93 18.34"}, "run_times": ["search for the step's paths with the learned potential PET-MAD and D3(BJ) (85 atoms): 2,456 s on 16 vCPUs (AMD EPYC).", "starts for a second search with the learned potential PET-MAD and D3(BJ) (85 atoms): 227 s on 8 vCPUs (AMD EPYC).", "searches for saddles and their ends with a learned potential, and not DFT (85 atoms): 99 s on one shared H100.", "single points on a second search's paths with the learned potential PET-MAD and D3(BJ) (85 atoms): 84 s on 4 vCPUs (AMD EPYC).", "search for the lowest product with the learned potential PET-MAD and D3(BJ), 2 runs (82 to 85 atoms): 251 to 268 s each on 16 vCPUs (AMD EPYC).", "first guesses at the step's saddles with the learned potential PET-MAD and D3(BJ) (82 atoms): 321 s on 16 vCPUs (AMD EPYC).", "relaxations with a learned potential, and not DFT (82 atoms): 34 s on one shared H100.", "checks of the proposed structures with the learned potential PET-MAD and D3(BJ) (82 atoms): 25 s on 8 vCPUs (AMD EPYC).", "single points of a molecule or a capped cluster in HSE06-D3(BJ), ωB97M-V, r²SCAN+rVV10, in a triple-zeta basis, in PySCF, 5 runs (23 to 28 atoms): 183 to 270 s each on 16 vCPUs (AMD EPYC).", "single points of a molecule or a capped cluster in HSE06-D3(BJ), ωB97M-V, r²SCAN+rVV10, in a triple-zeta basis, in PySCF, 3 runs (2 to 3 atoms): 7 to 12 s each on 8 vCPUs (AMD EPYC)."]}